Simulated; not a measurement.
{"formula": "C5H2Cl3N", "space_group": "P2_1/c", "property": "band gap", "method": {"name": "HSE06, without phonons or spin–orbit coupling, but for the values that name the coupling", "program": "dft", "known_error": "In our tests on crystals of molecules or rare-gas atoms, HSE06's gap was 2 to 4.6 eV narrower than our G₀W₀'s and 3.8 narrower than one measured band gap, though 0.3 above one edge of absorption."}, "notes": ["HSE06's band edges were sought on its k-mesh, at points where the ground state's bands lie at or near their edges, and where its own levels pointed to a narrower gap. So a place that symmetry doesn't fix is usually taken from those bands, and is only rough.", "Coordinates of k are in the reciprocal axes of the conventional cell."], "values": {"band_gap_eV": 4.33, "gap_type": "indirect", "valence_top_at": "Γ", "conduction_bottom_at": "zone-boundary point k = (0.5, 0, 0)", "least_direct_gap_eV": 4.5, "least_direct_gap_at": "near k = (0.07, 0, 0.28)", "band_gap_with_spin_orbit_eV": 4.33}, "structure": {"cell": {"a": 3.739, "b": 15.964, "c": 10.649, "beta": 95.83}, "sites": [["C", "4e", 0.0917, 0.1921, 0.4849], ["C", "4e", 0.0983, 0.6548, 0.6085], ["C", "4e", 0.1116, 0.1654, 0.0057], ["C", "4e", 0.1146, 0.6973, 0.1322], ["C", "4e", 0.2125, 0.7242, 0.6802], ["H", "4e", 0.208, 0.1118, 0.0618], ["H", "4e", 0.3776, 0.7187, 0.7697], ["N", "4e", 0.2022, 0.241, 0.0506], ["Cl", "4e", 0.219, 0.5552, 0.6589], ["Cl", "4e", 0.2152, 0.0963, 0.5498], ["Cl", "4e", 0.2502, 0.6089, 0.2161]], "relaxed_in": "r²SCAN+rVV10", "starting_structure": "a measured one from the Crystallography Open Database"}, "ground_state": {"method": "r²SCAN+rVV10", "program": "dft", "energy_above_hull_meV_per_atom": 213, "band_gap_eV": 3.49, "magnetic_order": "none"}, "notes_on_the_results": {"notes": ["Spin–orbit coupling doesn't change the gap in r²SCAN on this structure, and so is taken not to change HSE06's.", "The remaining notes are on the crystal's structure and ground state.", "Its volume ends 7% smaller than in the measured structure from which it began. The calculation leaves out thermal and zero-point expansion."]}, "run_times": {"this_property": ["HSE06 single point with band energies (44 atoms, 10 k-points, bands at 7 k-points): 47 s on 16 vCPUs (Intel Xeon).", "r²SCAN single point, 2 runs (44 atoms): 13 s (20 k-points) and 21 s (72 k-points) on 16 vCPUs (Intel Xeon).", "r²SCAN single point with band energies, 2 runs (44 atoms, 20 k-points): 5 s (bands at 11 k-points) and 51 s (bands at 54 k-points) on 16 vCPUs.", "r²SCAN+SOC single point with band energies (44 atoms, 20 k-points, with a search for the band edges over many further k-points): 37 s on 16 vCPUs (Intel Xeon).", "Together these used 46 vCPU-minutes.", "Of these, the runs added for a study of the band edges with spin–orbit coupling (methods run: r²SCAN, r²SCAN+SOC) used 34 vCPU-minutes.", "A calculation may also rest on runs that weren't added for it."]}}